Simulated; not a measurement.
{"formula": "Sc3Pd", "space_group": "Cmcm", "property": "Bader charges", "method": {"name": "r²SCAN, with Bader's analysis of the density", "program": "our DFT code", "known_error": "In our tests on over 100 crystals, our DFT code's and VASP's mean charges of an element differed by 0.01 e in the median, and by about 0.3 e at most, in perchlorates, where our DFT code's match a calculation with all the electrons."}, "notes": ["Sites are numbered by element in the order of the structure's list, and are given only where an element's atoms differ by 0.05 e or more.", "A Bader charge is not an oxidation state: in a salt it's usually smaller, and in an alloy it also counts how the atoms share the space.", "Our own script averages the atoms' charges, and gives any maximum of the density on a bond between two like atoms of a non-metal or metalloid to those atoms.", "Electrons between the atoms, as in an electride, count as an atom's unless the density has a maximum there.", "The remaining notes are on the crystal's structure and ground state.", "r²SCAN can give a metal moments that are too large, or that the real one lacks, and can choose the wrong order."], "caution": "The crystal's structure or ground state is in some doubt; see the notes after the results.", "values": {"mean_charges_e": {"Sc": 0.91, "Pd": -2.73}, "charges_of_unlike_sites_e": {"Sc1": 0.98, "Sc2": 0.87}, "mean_basin_volumes_Å3": {"Sc": 17.7, "Pd": 34.6}}, "structure": {"cell": {"a": 3.409, "b": 11.577, "c": 8.879}, "sites": [["Sc", "4c", 0, 0.062, 0.25], ["Sc", "8f", 0, 0.3651, 0.0604], ["Pd", "4c", 0, 0.7548, 0.25]], "relaxed_in": "r²SCAN", "starting_structure": "a calculated one from the Alexandria database"}, "ground_state": {"method": "r²SCAN", "program": "our DFT code", "energy_above_hull_meV_per_atom": 41, "magnetic_order": "ferromagnetic", "kind_of_order_is_decided_in_this_method": false}, "notes_on_the_results": {"notes": ["The remaining notes are on the crystal's structure and ground state.", "Another structure of this formula, one built by analogy with a form of Y₃Pd, in space group Pnma, lies 6 meV per atom below the crystal.", "The magnetic order is undecided, since the lowest states are too close to rank with confidence."]}, "run_times": {"this_property": ["Our DFT code, r²SCAN single point with Bader charges (8 atoms, 576 k-points, spin-polarised): 52 s on 16 vCPUs (Intel Xeon)."]}}